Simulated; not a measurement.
{"formula": "Al0.367Ga0.633N", "space_group": "P6_3mc", "property": "random alloy", "of": {"alloy": "Al1-xGaxN", "x": 0.633}, "method": {"name": "r²SCAN on a special quasirandom cell of 120 atoms, at 0 K and without the entropy of mixing; the gap is HSE06's without spin–orbit coupling, self-consistent on one k-point, plus what a dense mesh adds in the end members, and with degenerate band edges averaged", "program": "The DFT code, and icet 4.0 for the arrangement", "known_error": "In our tests on 14 alloys of tetrahedral semiconductors, the gap (with spin–orbit coupling, where that was calculated) was on average 0.2 eV narrower than the measured one (mostly at low temperature); two nitrides' bowing was on average 0.4 eV too small; and six alloys' interaction parameters lay on average 0.03 eV from those fitted to phase diagrams, usually above."}, "notes": ["The distances are means over each shared site's 4 nearest atoms.", "The formation energy is relative to α-Ga, fcc Al and N₂ molecules.", "Our list of phases has no other structure of this formula, so none was compared."], "values": {"band_gap_eV": 4.0, "band_gap_with_spin_orbit_eV": 4.0, "gap_type": "direct", "valence_top_at": "Γ", "conduction_bottom_at": "Γ", "bowing_at_this_x_eV": 0.35, "end_members_gaps_in_this_structure_eV": {"AlN": 5.6, "GaN": 3.2}, "mixing_energy_meV_per_atom": 3.8, "interaction_parameter_eV_per_shared_site": 0.033, "formation_energy_eV_per_atom": -1.008, "density_g_per_cm3": 5.13, "volume_Å3_per_atom": 11.01, "volume_above_vegards_law_percent": 0.0, "mean_nearest_neighbour_distances_Å": {"Al–N": 1.9, "Ga–N": 1.95}}, "structure": {"cell": {"a": 3.153, "c": 5.116}, "sites": [[{"Al": 0.367, "Ga": 0.633}, "2b", "1/3", "2/3", 0], ["N", "2b", "1/3", "2/3", 0.3779]], "relaxed_in": "r²SCAN", "starting_structure": "one between the relaxed AlN and GaN, both begun in the structure of AlN, which is a measured one from the Crystallography Open Database"}, "ground_state": {"method": "r²SCAN", "program": "dft", "energy_above_hull_meV_per_atom": 4}, "notes_on_the_results": {"notes": ["The structure is the supercell's average, in AlN's symmetry, and the atoms lie up to 0.07 Å from its sites. A learned potential took the relaxation's first steps, and DFT finished it."]}, "run_times": {"this_property": ["r²SCAN single point, 6 runs (4 atoms): from 3 s (240 k-points) to 11 s (320 k-points, spin-polarised) on 4 vCPUs, summing to 37 s.", "r²SCAN relaxation, 2 runs (4 atoms): 9 s (245 k-points, 3 steps) and 13 s (320 k-points, 4 steps) on 4 vCPUs (Intel Xeon).", "r²SCAN relaxation (120 atoms, 2×2×2 k-mesh, 4 steps): 4.9 min on 16 vCPUs (AMD EPYC).", "r²SCAN single point with band energies, 6 runs (4 atoms): from 1 s (30 k-points, bands at 1 k-point) to 8 s (320 k-points, bands at 129 k-points) on 4 vCPUs, summing to 21 s.", "r²SCAN single point with band energies (120 atoms, 1 k-point, bands at 1 k-point): 22 s on 16 vCPUs (AMD EPYC).", "The learned potential PET-MAD, relaxations of the shaken end members, with the choice of their supercell (120 atoms): 29 s on 4 vCPUs (Intel Xeon).", "HSE06 single point with band energies, 4 runs (4 atoms, bands at 1 k-point): from 4 s (30 k-points) to 8 s (245 k-points) on 16 vCPUs (AMD EPYC), summing to 26 s.", "icet and the learned potential PET-MAD, search for a special quasirandom structure, and its relaxation to start DFT from (120 atoms): 28 s on 4 vCPUs (Intel Xeon).", "r²SCAN+SOC single point with band energies, 2 runs (4 atoms, 30 k-points, bands at 1 k-point): 3 to 9 s each on 4 vCPUs.", "HSE06 single point with unfolded bands (120 atoms, 1 k-point, bands at 1 k-point): 5.8 min on 16 vCPUs (AMD EPYC).", "Together these used 3.2 vCPU-hours.", "Its runs, timed or not, include those on its pure end members."]}}